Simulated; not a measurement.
{"formula": "CsAg2MnCl6", "space_group": "P-1", "property": "band gap", "method": {"name": "HSE06, without phonons or spin–orbit coupling", "program": "dft", "known_error": "We have no test on such magnets, and in our tests on 44 magnetic insulators of 3d metals HSE06 missed the measured gap by 0.7 eV on average."}, "notes": ["Whether the gap is direct is judged in the zone of the magnetic cell, which is twice as large as the crystal's primitive cell and folds its bands.", "HSE06 can hold up moments and open a false gap in a compound that is really a metal, as many with one d electron or a mixed valence are.", "The remaining notes are on the crystal's structure and ground state.", "r²SCAN+U+rVV10 can choose the wrong magnetic order, or give one to a crystal that really has none."], "caution": "The crystal's structure or ground state is in some doubt; see the notes after the results.", "values": {"band_gap_eV": 0.09, "gap_type": "direct", "least_direct_gap_eV": 0.09, "sizes_of_the_largest_moments_within_atomic_spheres_μB": {"Mn": 4.47, "Ag": 0.21, "Cl": 0.1}}, "structure": {"cell": {"a": 6.514, "b": 6.456, "c": 8.947, "alpha": 87.29, "beta": 66.58, "gamma": 62.94}, "sites": [["Cs", "1a", 0, 0, 0], ["Ag", "2i", 0.3353, 0.8211, 0.4974], ["Mn", "1g", 0, 0.5, 0.5], ["Cl", "2i", 0.1711, 0.5683, 0.6901], ["Cl", "2i", 0.1526, 0.7487, 0.3134], ["Cl", "2i", 0.4351, 0.132, 0.3363]], "relaxed_in": "r²SCAN+U+rVV10 (U = 1.7 eV on Mn)", "starting_structure": "a calculated one from the Alexandria database"}, "ground_state": {"method": "r²SCAN+U+rVV10", "program": "dft", "energy_above_hull_meV_per_atom": 71, "band_gap_eV": 0.0, "magnetic_order": "antiferromagnetic"}, "notes_on_the_results": {"notes": ["The remaining notes are on the crystal's structure and ground state.", "The crystal's relaxation moved far from the starting structure.", "The crystal comes out as a metal with its U, which suits insulators: a U favours moments, and an order of charges or orbitals that would open a gap can be missed."]}, "run_times": {"this_property": ["HSE06 single point with band energies, 3 runs (20 atoms, 18 k-points, spin-polarised): from 69 s (bands at 7 k-points) to 74 s (bands at 9 k-points) on 32 vCPUs (Intel Xeon), summing to 3.6 min.", "PBEsol+U single point, 2 runs (20 atoms, 8 k-points, spin-polarised): 15 to 24 s each on 4 vCPUs (Intel Xeon).", "PBEsol+U search for the lowest filling of the orbitals (20 atoms, 8 k-points, spin-polarised, light settings): 44 s on 4 vCPUs (Intel Xeon).", "Together these used 2.0 vCPU-hours."]}}